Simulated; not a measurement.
{"formula": "Cu3Ag2Zn4", "space_group": "C2/m", "property": "orbital make-up of the electronic states", "method": {"name": "r²SCAN, with Löwdin's projections of the states", "program": "our DFT code", "known_error": "In our tests on 61 crystals, our DFT code and VASP agreed within 0.05 eV on a centre and 1 point on a share nine times in ten, but another choice of orbitals often changes a share by 10 to 60% of itself, and typically moves a centre by 0.1 eV, or by 0.3 for an early metal's d and 0.7 for a metal's p."}, "notes": ["Our DFT code projects the states on free atoms' orbitals, made orthogonal by Löwdin's method, and our own script averages over energy, so counts and shares are approximate.", "A shell's centre is the mean energy of the middle 80% of its filled states, over all its element's atoms, and its marks are the means around their 10% and 90% points. Its count includes its share of the bonds, so a formally empty shell has one too.", "In our tests against measurement (in arXiv:1505.05245 and arXiv:2007.11150), r²SCAN put the d states of Zn and Cd 1.6 to 3.2 eV too high.", "Energies are from the Fermi level, and states are counted down to −12 eV, or −17 for Zn 3d. A shell may have gaps between its marks, so its centre is a mean and needn't be a level. Weight in a distant band can pull a mark far out, and the centre too.", "Densities of states are of both spins, and are converged to about 5%, except beside narrow peaks and in dips. Those at the Fermi level are averaged over about 0.1 eV, so beside a steep edge they take in its tail."], "caution": "Some of these results are doubtful; see the notes after them.", "structure": {"cell": {"a": 8.314, "b": 3.835, "c": 8.079, "beta": 106.18}, "sites": [["Cu", "2a", 0, 0, 0], ["Cu", "4i", 0.3399, 0, 0.4443], ["Ag", "4i", 0.3296, 0, 0.776], ["Zn", "4i", 0.0102, 0, 0.3451], ["Zn", "4i", 0.3368, 0, 0.1119]], "relaxed_in": "r²SCAN", "starting_structure": "a calculated one from the Alexandria database"}, "values": {"filled_shells": {"Cu 3d": {"electrons_per_atom": 9.8, "centre_eV": -3.13, "lower_mark_eV": -4.3, "upper_mark_eV": -2.4}, "Ag 4d": {"electrons_per_atom": 9.8, "centre_eV": -5.64, "lower_mark_eV": -7.1, "upper_mark_eV": -4.0}, "Zn 3d": {"electrons_per_atom": 10.0, "centre_eV": -7.82, "lower_mark_eV": -8.2, "upper_mark_eV": -7.0}}, "states_at_the_fermi_level_per_eV_per_atom": 0.26, "mean_states_per_eV_per_atom_in_ranges_from_the_fermi_level": {"−1.5 to 0 eV": 0.28, "−0.3 to 0 eV": 0.27, "0 to 0.3 eV": 0.25, "0 to 1.5 eV": 0.23}, "shares_at_the_fermi_level_percent": {"Cu 3d": 10, "Ag 4d": 4, "Zn 3d": 1, "the rest": 86}, "states_at_the_fermi_level_per_eV_per_atom_of_its_element": {"Cu 3d": 0.075, "Ag 4d": 0.042, "Zn 3d": 0.005}}, "ground_state": {"method": "r²SCAN", "program": "our DFT code", "energy_above_hull_meV_per_atom": 69, "magnetic_order": "none"}, "notes_on_the_results": {"notes": ["Within 1.5 eV of the Fermi level the density of states, per eV and atom and averaged over about 0.1 eV, is highest (0.33) at the lower end of that range. Within 1.5 eV of the Fermi level it is lowest (0.20) at +1.35 eV.", "The rest of the states lies in shells that aren't named, such as most elements' outer s, or in no orbital, as between the atoms. At the Fermi level it is so large that the named shells are a poor description. Most metals' empty p shells aren't projected on, so their neighbours' counts and shares take in part of that weight."]}, "run_times": {"this_property": ["Our DFT code, r²SCAN single point with density of states (9 atoms, 500 k-points, 3,249-point k-mesh for the density of states): 45 s on 16 vCPUs (AMD EPYC)."]}}